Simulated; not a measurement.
{"formula": "Ca4O3F2", "space_group": "C2/m", "property": "electric field gradients and quadrupole couplings", "method": {"name": "r²SCAN", "program": "dft", "known_error": "In our tests on 74 crystals, 83 quadrupole couplings of various elements lay typically 10% from the measured ones, and within 25% four times in five, though small ones can be far off."}, "notes": ["The gradients are for atoms at rest. Vzz is the tensor's principal value of largest size. A coupling is the size of eQVzz/h, for the isotope's tabulated quadrupole moment Q (Stone, IAEA, INDC(NDS)-0833, 2021). A site's number counts its element's sites in the structure's order.", "The remaining notes are on the crystal's structure and ground state.", "The gap in r²SCAN is typically 20 to 30% too narrow, by our tests."], "caution": "Some of these results are doubtful; see the notes after them.", "structure": {"cell": {"a": 11.384, "b": 3.371, "c": 8.601, "beta": 123.66}, "sites": [["Ca", "4i", 0.23, 0, 0.2945], ["Ca", "4i", 0.4077, 0, 0.108], ["O", "2a", 0, 0, 0], ["O", "4i", 0.1988, 0, 0.8134], ["F", "4i", 0.3668, 0, 0.6199]], "relaxed_in": "r²SCAN", "starting_structure": "a calculated one from the Alexandria database"}, "values": {"sites": {"Ca1": {"Vzz_1e21_V_per_m2": 2.86, "asymmetry": 0.15, "isotope": "43Ca", "quadrupole_coupling_size_MHz": 2.82, "highest_NQR_line_MHz": 0.602}, "Ca2": {"Vzz_1e21_V_per_m2": 1.04, "asymmetry": 0.8, "isotope": "43Ca", "quadrupole_coupling_size_MHz": 1.02, "highest_NQR_line_MHz": 0.204}, "O1": {"Vzz_1e21_V_per_m2": 0.84, "asymmetry": 0.34, "Vzz_axis": "at 76° to its shortest bond (to Ca)", "isotope": "17O", "quadrupole_coupling_size_MHz": 0.519, "highest_NQR_line_MHz": 0.152}, "O2": {"Vzz_1e21_V_per_m2": 0.73, "asymmetry": 0.02, "Vzz_axis": "at 84° to its shortest bond (to Ca)", "isotope": "17O", "quadrupole_coupling_size_MHz": 0.455, "highest_NQR_line_MHz": 0.136}, "F": {"Vzz_1e21_V_per_m2": 0.61, "asymmetry": 0.27}}}, "ground_state": {"method": "r²SCAN", "program": "dft", "energy_above_hull_meV_per_atom": 75, "magnetic_order": "none"}, "notes_on_the_results": {"notes": ["By Löwdin's projections, O1's p orbital along the axis of Vzz holds 1.69 electrons, and the two across it 1.70 each on average; O2's p orbital along the axis of Vzz holds 1.69 electrons, and the two across it 1.69 each on average. These counts move charge from anions to cations, so they compare only between sites with like neighbours, and to about 0.03 electron. In our tests an imbalance of under 0.2 electron followed the gradient poorly.", "Where the asymmetry is near 1, Vzz's sign and axis say little."]}, "run_times": {"this_property": ["r²SCAN single point with electric field gradients (9 atoms, 300 k-points): 11 s on 4 vCPUs (AMD EPYC).", "r²SCAN single point (9 atoms, 300 k-points): 15 s on 4 vCPUs (AMD EPYC).", "Together these used 1.7 vCPU-minutes."]}}